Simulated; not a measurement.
{"film": "CuAl", "face": "η₂-CuAl(001)", "precursor": "Cu(hfac)(vtms)", "co_reactants": ["AlH(CH3)2"], "abbreviations": {"vtms": "vinyltrimethylsilane, SiC5H12", "Hhfac": "hexafluoroacetylacetone (enol), C5H2O2F6", "hfac": "hexafluoroacetylacetonate, C5HO2F6"}, "about": "A calculated cycle of thermal atomic layer deposition (ALD), in growth on one face of the film itself, so it says nothing of nucleation on another material. Its values are calculated, and use a measurement only where they say so. The precursor and the process may never have been tried, and volatility wasn't calculated. * marks an adsorbed species, (g) a gas and (s) a solid. Formulas show which atoms are joined, and no multiple bonds.", "caveat": "In rev-vdW-DF2's tests of this slab with Cl, CO and an adatom, a finer k-mesh than the energies' moved an energy of adsorption by up to 0.02 eV (1.6%), a wider cell (where the site was the same) by 0.01 eV (1.1%), and more held layers by 0.05 eV (3.6%), where the percentages are of those energies' mean size. The film is taken to be this form of the crystal, though it may grow in another, or be amorphous.", "series": ["Thermal ALD on η₂-CuAl(001) with AlH(CH3)2, in which the metal's precursor changes", "Thermal ALD on η₂-CuAl(001) from Cu(hfac)(vtms), in which the co-reactant changes", "Thermal ALD from Cu(hfac)(vtms) and AlH(CH3)2, in which the film or its face changes"], "conditions": "Cu(hfac)(vtms) at 10 Pa for 2 s, then AlH(CH3)2 at 100 Pa for 10 s, each followed by 5 s in vacuum. Single AlH(CH3)2 units are in equilibrium with larger molecules, which are taken to land as such units with no barrier.", "method": {"slab": "The slab was cut from the crystal at rev-vdW-DF2's lattice (a = 12.064, b = 4.085, c = 6.914 Å), and is 11.3 Å thick, with its lowest 70% of atoms held and Al and Cu outermost. That cell is monoclinic, with β = 124.9°. In rev-vdW-DF2 it had the lowest surface energy of 43 endings of 6 low-index faces that aren't polar, each in its smallest cell, at chemical potentials midway between those of the film's equilibria with its two neighbouring solids.", "dft": "Plane-wave PAW DFT in our DFT code. Each adsorbed fragment and each step was calculated alone on a slab about 11 to 14 Å wide. Learned potentials proposed poses and paths, and rev-vdW-DF2 gave the structures and the adsorbates' harmonic vibrations. r²SCAN+rVV10, optB88-vdW and RPBE are single points on those. optB88-vdW is close kin to rev-vdW-DF2, so their agreement shows little. RPBE has no dispersion, and can leave a molecule unbound on those structures, which acts as a false barrier to its landing, so its kinetics means little for bulky precursors.", "network": "The steps were listed by rule: the loss of each ligand, the scissions of small fragments, chosen transfers of H and of ligands, and the ways to volatile products. A step outside that list may be faster. A metal complex or silane that any of our cycles doses is taken only in the pose in which it lands, even where a step makes it on the face. Some have a form that is lower by 0.2 to about 2 eV, so such a step can be far too slow. A larger ligand breaks down only by the one or two routes that a rough search with the learned potential PET-MAD found easiest, and takes H in one order. That choice matters: for one Ru precursor, adding other cycles' carbon fragments cut the growth 7 to 600 times, and the precursor's own deposition thousands of times. The co-reactant by itself runs on all this cycle's steps, which depend on the precursor's ligands, so its own deposit, and whether growth counts as self-limited, can differ greatly between cycles on one face.", "rates": "Harmonic transition-state theory, on the adsorbates' own modes less a saddle's lowest, with those under 50 cm⁻¹ raised to that, and ideal gases with their full entropy. There's no tunnelling, and equivalent paths count once. Diffusion and a molecule's landing in its adsorbed state are assumed to have no barrier. An atom joins or leaves a solid, with no barrier, as a bare adatom. On a flat face a lone one usually lies well above the solid, so the last ligand may leave more easily at a real step or island. A metal atom can also do so with one of the face's O, as at a kink, and in a further run with one halogen. Either can give etching, which may or may not be real. Where DFT's layers of a compound film's own elements, or of Al or Zn, gather into islands, atoms also pass straight between those and the solids, which can speed etching as well as growth, though a step's values are a lone adatom's. Other atoms first have to leave theirs.", "simulation": "Our own mean-field rate equations, with 15 sites a nm² and nothing fitted to measurements, ran from the clean face for up to 100 cycles. Residues can go on building up for thousands, so even a growth that isn't marked as still changing may later fall, or stop. By-products never return, one with a metal, Si or B but no C or H leaves no faster than its vapour pressure in that functional allows (where it isn't also a reactant, and the calculated solids and 100 Pa of O2 can make it up; RPBE's is often many powers of ten above the others', and can give false etching), and the face keeps its structure. In a cycle, residues stay on top and block the face, and a solid that their chemical potentials favour is only noted. The precursor was also run by itself, on the steps that all its cycles on this face share, and once more with its metal's carbides, nitrides, oxides and phosphides free to grow and one atomic layer of the film within reach. Any carbon of its own can also become graphite, with no barrier, in a third such run, and in no other. In those three its own O, and its N except on a nitride, are crowded as its other fragments are. No other solid has a surface of its own, so the model can miss the growth of an oxide that ends a real window. The cycles ended sooner only where they repeated exactly, or were very slow to integrate. Any others are marked as still changing if their deposit varied by over 5% plus 0.005 atoms a nm² in the last 30, unless they swing. A swing's mean can depend on the time steps. The metal and each calculated compound of the film's two elements can grow, with no barrier to nucleation or to mixing, though a bare metal atom reaches a compound only through its pure solid, and one atomic layer of the earlier film can react in each cycle, or in the whole of a reactant's run by itself. Many windows rest on that depth. Bare foreign adatoms that are under 1e-20 a site name no solid, unless the face also holds islands of them, or bare carbon chains.", "crowding": "A fragment's binding weakens as in DFT's layers of it, or of one with the same two or more atoms other than H, and steeply beyond the densest, which a small cell can make too sharp for a large ligand. Any other, and NH3, is raised by the layer's spreading pressure times its van der Waals footprint, and if it's volatile by at most its binding. Any attraction in DFT's layers is left out, unless single atoms gather into islands. A gas with a calculated vapour pressure counts as volatile above 1e-4 Pa, a sharp switch that can itself start or stop the growth. Only this cycle's own layers lend their curves, so another cycle on this face may crowd the same fragment differently. A molecule that may lie on top of the layer takes almost no room, so one that evaporates slowly can pile up past a layer. A metal complex's saddle is raised as its reactants are, and any other by the mean of its two sides. There are no hydrogen bonds between unlike species, so NH3 and H2O are hindered too much. In 5678 of our rev-vdW-DF2 calculations of a fragment or a saddle in a layer of another, made after this rule was chosen, the mean rise was 0.52 eV, and 0.80 eV by this rule, whose mean error was 0.50 eV (77% of the rises' mean size). 40% of those layers were of O, CO, Cl or F, and 75% on pure metals. A full layer can jam, since a step's products need their whole size in it, which can give a false lack of growth. Growth can be very sensitive to those sizes: making one residue 7% smaller cut one cycle's a hundredfold, and giving fragments that differ only in H their own sizes, in place of one, moved some onsets by over 200 K, in several functionals alike. The model also assumes that H crowds only H, that bare metal atoms crowd only each other, that a co-reactant's own O, N, halogen, Si, B, Al or Zn species crowd only each other (but for O beside a halide or oxide precursor), and that all the rest crowd each other. In DFT's layers those groups do crowd each other. The assumption stands in for a real layer's defects and for reactions on top of it, so the groups' amounts can add up to more than a real face holds. One further run has a single group. Where a layer was calculated in two cells, and its lone fragment binds more strongly in the wider one than in the narrower, that gain is left out, as is any smaller repulsion."}, "checks_against_measurements": ["This model missed our pass mark against published processes (70% of each outcome right, and temperatures within 50 K, better than guessing their median and 75% in order). So did an earlier version, whose cases guided its changes. It ran at its own doses, on flat faces, and is fitted to no case, but wasn't built blind to any. Growth counted, self-limited or not, at any temperature that the paper tried, unless one foreign solid stayed favoured. The figures are rev-vdW-DF2's. Its new cases are too few for a pass. Of 6 processes that grew the metal, it grew it in 3, but all of those are just old cases with one more dose. In 6 that grew an oxide or a nitride, it grew no metal, but nothing else either. For 7 precursors, its temperatures of decomposition were a mean 219 K from the published ones (42% of the absolute temperature; +162 K with its sign), or 120 K (23%; +40 K) if their carbon can become graphite, against 85 K for guessing their median. Many of the published ones are only upper bounds, and one is disputed. On the old cases, which are no test of the changes, it grew the metal in 19 of the 24 that did (RPBE in 4, and rev-vdW-DF2 in 2 if every adsorbate crowds every other), and wrongly in 3 of the 11 that didn't. It was off by 78 K (16%; +58 K) in 18 lowest reported temperatures of growth, against 47 K for guessing, and by 267 K (50%; +255 K) in 8 of decomposition, or 126 K (24%; +37 K) with graphite, against 86 K. Temperatures outside 50 to 650 °C count as those ends, and without graphite 9 of the 15 precursors didn't decompose below 650 °C. Most of the processes that grew the metal burn the ligands of Ru, Rh or Ir, and none confirms the model's growth from a chloride, or of a silicide or an aluminide.", "The model also missed our pass mark on published processes for Co, Cu, Ni, Pt, W and four nitrides, with no silicide or aluminide among them. They were listed beforehand, but the model was then changed after runs on closely related cycles, and a few weren't calculated. In rev-vdW-DF2 it grew the metal in 13 of 15 that did (7 if every adsorbate crowds every other, and 4 in RPBE), though two of those were only a Cu precursor's own decomposition. The count stayed at 13 until more of nitrogen's steps were added, which made it 14, but that came after these results had been seen, so the gain is no test. It grew the metal in just 2 of 12 more that had been set aside as poorer tests. It grew a conducting nitride in 2 of 10 that did, and only from 450 °C. Of 28 that gave an oxide, another nitride or nothing, it wrongly grew the conductor in 11 (4 with that crowding), and nothing in 14. With O₂ or O₃ as the only co-reactant, all 12 processes of Co, Cu, Ni and W really gave oxides, but it gave the metal in 7. It was off by a mean 122 K (23% of the absolute temperature; +89 K with its sign) in 11 lowest reported temperatures of growth, most of all on the nitrides, against 79 K for guessing their median. In 11 temperatures of decomposition, many only bounds and none on Cu or Ni, it was off by 264 K (51%; +264 K), or 135 K (26%; +84 K) with graphite, against 66 K. Those figures count as 650 °C the 2 that didn't grow below that, and the 7 that didn't decompose (1 with graphite).", "Against the tabulated enthalpies of 26 whole reactions of 12 precursors (halides, carbonyls and RuO₄), for each molecule of precursor, the mean absolute error was 1.57 eV (47% of the mean size) in rev-vdW-DF2, 1.59 (47%) in r²SCAN+rVV10, 1.94 (57%) in optB88-vdW and 1.76 (52%) in RPBE. Every one was too far uphill in every method, so the methods' spread doesn't show this error. VASP repeated three of them in all but RPBE, and was a further 0.05 to 0.36 eV uphill (2% to 13% of the error). In rev-vdW-DF2, 93 differences between them of over 0.3 eV (5.1 on average) were 15% off, and 95% had the right sign. So rev-vdW-DF2 missed our pass mark (0.5 eV and 15%). For 3 that burn two precursors' ligands, the mean absolute error was 5.53 eV (8.9% of the mean size) in rev-vdW-DF2, 4.46 (7.1%) in r²SCAN+rVV10, 5.67 (9.1%) in optB88-vdW and 4.88 (7.8%) in RPBE. So rev-vdW-DF2 missed our pass mark (the same).", "Against 15 barriers of small molecules on Ru, Rh, Ir and NiAl, derived from measurements (three are those of functionals that match molecular beams, one of them RPBE), the mean absolute error was 0.41 eV (46% of the mean size) in rev-vdW-DF2, 0.50 (55%) in r²SCAN+rVV10, 0.35 (39%) in optB88-vdW and 0.16 (18%) in RPBE. On average rev-vdW-DF2 put the 7 from the gas 0.56 eV (77%) too low, the 5 splittings on the surface 0.29 eV (31%) too low and the 3 recombinations 0.28 eV (22%) too high. In rev-vdW-DF2, 29 differences between them of over 0.2 eV (0.87 on average) were 58% off, and 86% had the right sign. So rev-vdW-DF2 missed our pass mark (0.2 eV and 25%, with differences under 50% off and 85% right in sign). RPBE met it. Trends between faces are barely tested. No measured case had a halogen, a precursor or a large ligand, or was on Mo or a silicide.", "Against 9 binding energies of H, O and small molecules on Ru, Rh and Ir, derived from measurements, the mean absolute error was 0.33 eV (29% of the mean size) in rev-vdW-DF2, 0.49 (43%) in r²SCAN+rVV10, 0.33 (29%) in optB88-vdW and 0.29 (25%) in RPBE. In rev-vdW-DF2, all of them were too strong. RPBE's error is mostly that of NH₃ and two alkanes, which it binds too weakly or not at all. In rev-vdW-DF2, 7 differences between them of over 0.2 eV (0.61 on average) were 25% off, and 100% had the right sign. So rev-vdW-DF2 missed our pass mark (0.2 eV and 25%, with differences under 50% off and 85% right in sign). Trends between faces are barely tested. No measured case had a halogen, a precursor or a large ligand, or was on Mo or a compound."], "this_network": {"fragments": 94, "steps": {"with a saddle": 123, "with no saddle on their lowest proposed path": 3, "with an estimated top": 3, "dropped, since a fragment of theirs falls apart by itself": 1, "left out for want of a value": 1}, "layers": 17, "left_out": ["AlH(hfac)* → AlH* + hfac*"]}, "how_steps_are_given": "Each functional's list is the reaction energy and the barrier (electronic, in eV), and log10 of the rate constant per second at 200, 300 and 400 °C. All are for the bare face, and count from reactants that lie apart, so crowding changes them. A rate is the constant times each reactant's coverage, and a landing's is for one site at its dose's pressure. The bonds and the prefactor are rev-vdW-DF2's, and the prefactor goes with the electronic barrier at 300 °C. The lists of fastest steps rank only scissions, chosen transfers and desorption, and not additions or most other reverse steps, which may be faster.", "cycle": {"simulation": "rev-vdW-DF2's at 375 °C", "outcome": "the cycles deposit an excess of the co-reactant's metal, off the film's composition, with solid Al2O3 favoured; the co-reactant by itself, from the clean face, goes on depositing its own metal", "its last cycle's balance for each Cu atom, to two figures, without traces but with side reactions, which an endless supply of gas can make huge": "Cu(hfac)(vtms)(g) + 1.4e+06 [AlH(CH3)2]2(g) + 330 [AlH(CH3)2]3(g) + 5.8e+07 AlH(CH3)2(g) → 0.12 Cu2Al3(s) + 0.71 CuAl2(s) + 0.057 CuAl(s) + 2e+07 Al(s) + 0.17 Al(hfac)(CH3)2(g) + 4.1e+07 Al(CH3)3(g) + 6200 AlH2(CH3)(g) + 5.5 AlH3(g) + vtms(g) + 0.28 CH3CHCH2(g) + 0.81 CH3CCH(g) + 0.54 C2H4(g) + 0.049 C2H2(g) + 0.077 CO(g) + 3e+07 H2(g) + 19 CH3(g) + 400 CH4(g) + 1.6 H2O(g) + 5 HF(g)", "route": "One closed route along that cycle's net flows, for one unit of CuAl2. Others run beside it, so its net reaction needn't be the balance.", "net": {"reaction": "Cu(hfac)(vtms)(g) + 7/6 [AlH(CH3)2]3(g) → CuAl2(s) + Al(hfac)(CH3)2(g) + 1/2 Al(CH3)3(g) + vtms(g) + 7/2 CH4(g)", "electronic energy, and free energy at 200, 300 and 400 °C with each gas at 1 bar, in eV": {"rev-vdW-DF2": [-3.34, -5.45, -5.91, -6.35], "r²SCAN+rVV10": [-3.43, -5.54, -6.0, -6.44], "optB88-vdW": [-2.89, -4.99, -5.45, -5.9], "RPBE": [-3.68, -5.79, -6.24, -6.69]}, "agreement": "The functionals agree on the sign at 300 °C, where they differ by up to 0.79 eV, or 13% of its mean size.", "by_other_methods": {"about": "Enthalpy at 298 K, partly from measurement. The gases and the solid's free atoms are in each method, in Gaussians, with rev-vdW-DF2's vibrations. The atoms condense by their elements' measured enthalpies of sublimation (CRC Handbook, 2000), and a compound forms from its elements in rev-vdW-DF2. It has no spin–orbit coupling, whose lowering of a heavy atom would put deposition further downhill. No rate or simulation uses it. Against the tabulated enthalpies of 12 reductions of gaseous halides and oxides by H₂, the mean absolute error was 0.46 eV (20% of the mean size) in ωB97M-V, 0.55 (23%) in ωB97M(2) and 0.35 (15%) in CCSD(T). So ωB97M-V missed our pass mark (0.5 eV and 15%). On the 26 reactions by which the slabs' methods were checked, the mean absolute error was 0.72 eV (21% of the mean size) in ωB97M-V, 0.85 (25%) in ωB97M(2) and 0.32 (9.4%) in CCSD(T). On the 3 that burn ligands, the mean absolute error was 1.68 eV (2.7% of the mean size) in ωB97M-V, 1.68 (2.7%) in ωB97M(2) and 0.32 (2.1%) in CCSD(T) (on the 1 that gave a value). No scored case had Rh or Ir.", "enthalpy_at_25_°C_eV": {"CCSD(T)": -2.78, "ωB97M-V": -3.09, "ωB97M(2)": -2.75}}}, "doses": [{"dose": "Cu(hfac)(vtms)", "sum": "3 Al(s) + Cu(hfac)(vtms)(g) → CuAl2(s) + Al(hfac)* + vtms(g)", "steps": [{"step": "Cu(hfac)(vtms)(g) → Cu(hfac)(vtms)*", "rev-vdW-DF2": [-3.68, 0.0, 3.6, 3.6, 3.5], "r²SCAN+rVV10": [-3.98, 0.0, 3.6, 3.6, 3.5], "optB88-vdW": [-4.07, 0.0, 3.6, 3.6, 3.5], "RPBE": [-1.26, 0.0, 3.6, 3.6, 3.5]}, {"step": "Cu(hfac)(vtms)* → Cu(vtms)* + hfac*, with no saddle by assumption", "note": "Many starts of Cu(hfac)(vtms)* fell apart as they relaxed on the learned potential PET-MAD, so the simulation lets it split and rejoin with no saddle, beside any path that has one. DFT didn't test that.", "reaction_energy_eV": {"rev-vdW-DF2": -0.39, "r²SCAN+rVV10": -0.29, "optB88-vdW": -0.34, "RPBE": -0.62}}, {"step": "Cu(vtms)* → Cu* + vtms*", "note": "Its top is the highest of several saddles.", "rev-vdW-DF2": [-0.12, 0.42, 7.9, 8.6, 9.2], "r²SCAN+rVV10": [0.25, 0.52, 6.8, 7.8, 8.4], "optB88-vdW": [-0.27, 0.36, 8.5, 9.1, 9.6], "RPBE": [-0.1, 0.52, 6.8, 7.7, 8.4], "bonds_at_the_saddle": "Cu–C 2.12 Å", "log10_prefactor": 12.3}, {"step": "vtms* → vtms(g)", "rev-vdW-DF2": [1.67, 1.67, 0.7, 3.7, 5.8], "r²SCAN+rVV10": [1.67, 1.67, 0.7, 3.7, 5.8], "optB88-vdW": [1.82, 1.82, -0.9, 2.4, 4.7], "RPBE": [0.66, 0.66, 11.4, 12.5, 13.1], "log10_prefactor": 18.4}, {"step": "Al(s) → Al*", "times": "3", "reaction_energy_eV": {"rev-vdW-DF2": 0.15, "r²SCAN+rVV10": 0.38, "optB88-vdW": 0.03, "RPBE": 0.23}}, {"step": "Al* + hfac* → Al(hfac)*", "rev-vdW-DF2": [-0.4, 2.2, 4.1, 5.4], "r²SCAN+rVV10": [-0.58, 1.03, 2.1, 4.0, 5.3], "optB88-vdW": [-0.32, 1.1, 1.4, 3.4, 4.8], "RPBE": [-0.17, 1.23, 0.0, 2.2, 3.8], "bonds_at_the_saddle": "Al–O 3.64 Å", "log10_prefactor": 13.1}, {"step": "Cu* → Cu(s)", "reaction_energy_eV": {"rev-vdW-DF2": -0.56, "r²SCAN+rVV10": -0.84, "optB88-vdW": -0.5, "RPBE": -0.47}}, {"step": "1/2 Cu(s) + Al* → 1/2 CuAl2(s)", "times": "2", "reaction_energy_eV": {"rev-vdW-DF2": -0.4, "r²SCAN+rVV10": -0.62, "optB88-vdW": -0.28, "RPBE": -0.46}}]}, {"dose": "AlH(CH3)2", "sum": "Al(hfac)* + 7/6 [AlH(CH3)2]3(g) → 3 Al(s) + Al(hfac)(CH3)2(g) + 1/2 Al(CH3)3(g) + 7/2 CH4(g)", "steps": [{"step": "[AlH(CH3)2]3(g) → 3 AlH(CH3)2*", "times": "7/6", "rev-vdW-DF2": [-2.66, 0.0, 2.6, 1.5, -1.0], "r²SCAN+rVV10": [-3.19, 0.0, 2.7, 2.1, 1.0], "optB88-vdW": [-2.56, 0.0, 3.2, 2.1, -0.3], "RPBE": [-0.95, 0.0, 0.3, -2.1, -4.8]}, {"step": "AlH(CH3)2* → Al(CH3)2* + H*", "times": "1/2", "rev-vdW-DF2": [0.24, 0.68, 6.6, 7.8, 8.6], "r²SCAN+rVV10": [0.39, 0.74, 5.9, 7.2, 8.2], "optB88-vdW": [0.2, 0.74, 5.9, 7.2, 8.2], "RPBE": [0.26, 0.75, 5.8, 7.2, 8.1], "bonds_at_the_saddle": "Al–H 2.62 Å", "log10_prefactor": 13.7}, {"step": "AlH(CH3)2* → AlH(CH3)* + CH3*", "times": "3", "note": "Its lowest proposed path had no saddle. Any further barrier is the height of a pose on that path over the lowest one.", "rev-vdW-DF2": [-0.3, 0.2, 12.0, 12.5, 12.8], "r²SCAN+rVV10": [-0.08, 0.32, 10.7, 11.4, 11.9], "optB88-vdW": [-0.39, 0.14, 12.6, 13.0, 13.1], "RPBE": [-0.43, 0.09, 13.0, 13.1, 13.1], "log10_prefactor": 14.2}, {"step": "Al(hfac)* + CH3* → Al(hfac)(CH3)*", "rev-vdW-DF2": [-0.64, 0.62, 5.7, 6.8, 7.6], "r²SCAN+rVV10": [-0.86, 0.52, 6.7, 7.7, 8.4], "optB88-vdW": [-0.64, 0.64, 5.5, 6.6, 7.5], "RPBE": [-0.68, 0.42, 7.8, 8.6, 9.1], "bonds_at_the_saddle": "Al–C 2.78 Å", "log10_prefactor": 12.3}, {"step": "Al(hfac)(CH3)* + CH3* → Al(hfac)(CH3)2*", "rev-vdW-DF2": [0.59, 1.17, -0.4, 1.8, 3.3], "r²SCAN+rVV10": [0.55, 1.14, 0.0, 2.1, 3.5], "optB88-vdW": [0.59, 1.19, -0.6, 1.6, 3.1], "RPBE": [0.76, 1.33, -2.1, 0.4, 2.1], "bonds_at_the_saddle": "Al–C 2.48 Å", "log10_prefactor": 12.1}, {"step": "Al(hfac)(CH3)2* → Al(hfac)(CH3)2(g)", "rev-vdW-DF2": [2.78, 2.78, -9.0, -3.9, -0.4], "r²SCAN+rVV10": [3.05, 3.05, -11.9, -6.3, -2.4], "optB88-vdW": [3.06, 3.06, -12.1, -6.4, -2.5], "RPBE": [0.69, 0.69, 13.0, 13.1, 13.1], "log10_prefactor": 20.5}, {"step": "Al(CH3)2* + CH3* → Al(CH3)3*", "times": "1/2", "rev-vdW-DF2": [0.28, 0.33, 8.5, 9.1, 9.6], "r²SCAN+rVV10": [0.12, 0.24, 9.6, 10.0, 10.3], "optB88-vdW": [0.32, 0.35, 8.4, 9.0, 9.5], "RPBE": [0.28, 0.32, 8.7, 9.3, 9.7], "bonds_at_the_saddle": "Al–C 2.78 Å", "log10_prefactor": 12.1}, {"step": "Al(CH3)3* → Al(CH3)3(g)", "times": "1/2", "rev-vdW-DF2": [1.25, 1.25, 5.7, 7.9, 9.4], "r²SCAN+rVV10": [1.51, 1.51, 2.9, 5.6, 7.4], "optB88-vdW": [1.26, 1.26, 5.6, 7.8, 9.3], "RPBE": [0.37, 0.37, 13.0, 13.1, 13.1], "log10_prefactor": 18.9}, {"step": "AlH(CH3)* → Al(CH3)* + H*", "times": "3", "rev-vdW-DF2": [0.35, 0.82, 5.1, 6.6, 7.7], "r²SCAN+rVV10": [0.52, 0.92, 4.0, 5.7, 6.9], "optB88-vdW": [0.3, 0.86, 4.7, 6.3, 7.4], "RPBE": [0.29, 0.81, 5.3, 6.7, 7.8], "bonds_at_the_saddle": "Al–H 2.55 Å", "log10_prefactor": 13.8}, {"step": "Al(CH3)* + H* → Al* + CH4*", "times": "3", "rev-vdW-DF2": [-0.07, 1.37, -1.8, 0.8, 2.5], "r²SCAN+rVV10": [-0.1, 1.28, -0.8, 1.6, 3.2], "optB88-vdW": [0.01, 1.5, -3.2, -0.4, 1.5], "RPBE": [-0.09, 1.44, -2.5, 0.1, 2.0], "bonds_at_the_saddle": "Al–C 2.23 Å, C–H 1.50 Å", "log10_prefactor": 12.8}, {"step": "CH3* + H* → CH4*", "times": "1/2", "rev-vdW-DF2": [0.08, 1.5, -2.9, -0.1, 1.8], "r²SCAN+rVV10": [0.02, 1.46, -2.4, 0.2, 2.1], "optB88-vdW": [0.18, 1.65, -4.5, -1.4, 0.7], "RPBE": [-0.1, 1.52, -3.1, -0.3, 1.7], "bonds_at_the_saddle": "C–H 1.52 Å", "log10_prefactor": 13.0}, {"step": "CH4* → CH4(g)", "times": "7/2", "rev-vdW-DF2": [0.13, 0.13, 11.1, 11.2, 11.2], "r²SCAN+rVV10": [0.14, 0.14, 11.0, 11.1, 11.1], "optB88-vdW": [0.17, 0.17, 10.8, 10.9, 10.9], "RPBE": [-0.05, 0.0, 13.0, 12.8, 12.6], "log10_prefactor": 12.3}, {"step": "Al* → Al(s)", "times": "3", "reaction_energy_eV": {"rev-vdW-DF2": -0.15, "r²SCAN+rVV10": -0.38, "optB88-vdW": -0.03, "RPBE": -0.23}}]}]}, "competing_reactions": {"fastest_steps_of_each_reactant_and_ligand": {"Cu(hfac)(vtms)*": [{"step": "Cu(hfac)(vtms)* → Cu(vtms)* + hfac*, with no saddle by assumption", "values": "as above"}, {"step": "Cu(hfac)(vtms)* → Cu(vtms)* + hfac*", "rev-vdW-DF2": [-0.39, 0.3, 9.3, 9.9, 10.3], "r²SCAN+rVV10": [-0.29, 0.47, 7.6, 8.4, 9.1], "optB88-vdW": [-0.34, 0.26, 9.8, 10.3, 10.6], "RPBE": [-0.62, 0.04, 12.2, 12.2, 12.3], "bonds_at_the_saddle": "Cu–O 3.20 Å", "log10_prefactor": 12.6}, {"step": "Cu(hfac)(vtms)* → Cu(hfac)* + vtms*", "note": "Its top isn't a converged saddle, but is held where a learned potential's was.", "rev-vdW-DF2": [-0.63, 0.61, 6.9, 8.0, 8.8], "r²SCAN+rVV10": [-0.49, 0.68, 6.2, 7.5, 8.3], "optB88-vdW": [-0.65, 0.6, 7.0, 8.1, 8.9], "RPBE": [-0.73, 0.27, 10.6, 11.1, 11.4], "log10_prefactor": 13.4}, {"step": "Cu(hfac)(vtms)* → Cu(hfac)(vtms)(g)", "rev-vdW-DF2": [3.68, 3.68, -19.8, -13.0, -8.3], "r²SCAN+rVV10": [3.98, 3.98, -23.0, -15.7, -10.6], "optB88-vdW": [4.07, 4.07, -24.0, -16.5, -11.2], "RPBE": [1.26, 1.26, 6.0, 8.3, 9.8], "log10_prefactor": 19.3}], "AlH(CH3)2*": [{"step": "AlH(CH3)2* → AlH(CH3)* + CH3*", "values": "as above"}, {"step": "AlH(CH3)2* → Al(CH3)2* + H*", "values": "as above"}, {"step": "AlH(CH3)2* → AlH(CH3)2(g)", "rev-vdW-DF2": [1.75, 1.75, 0.3, 3.3, 5.5], "r²SCAN+rVV10": [2.03, 2.03, -2.7, 0.9, 3.4], "optB88-vdW": [1.75, 1.75, 0.3, 3.4, 5.5], "RPBE": [1.03, 1.03, 8.1, 9.8, 10.9], "log10_prefactor": 18.8}], "vtms*": [{"step": "vtms* → vtms(g)", "values": "as above"}, {"step": "vtms* → Si(CH3)2(CHCH2)* + CH3*", "rev-vdW-DF2": [-0.17, 1.59, -3.9, -1.0, 1.0], "r²SCAN+rVV10": [-0.08, 1.64, -4.5, -1.5, 0.6], "optB88-vdW": [-0.22, 1.62, -4.2, -1.3, 0.8], "RPBE": [-0.03, 1.78, -5.9, -2.7, -0.4], "bonds_at_the_saddle": "Si–C 2.61 Å", "log10_prefactor": 12.9}, {"step": "vtms* → Si(CH3)3* + CH2CH*", "rev-vdW-DF2": [0.68, 1.68, -4.9, -1.7, 0.5], "r²SCAN+rVV10": [0.9, 1.77, -5.8, -2.5, -0.2], "optB88-vdW": [0.61, 1.71, -5.1, -2.0, 0.3], "RPBE": [0.73, 1.75, -5.6, -2.4, -0.1], "bonds_at_the_saddle": "C–Si 2.69 Å", "log10_prefactor": 13.0}], "hfac*": [{"step": "hfac* → CF2C(O)CHC(CF3)O* + F*", "rev-vdW-DF2": [-1.87, 0.01, 12.6, 12.6, 12.6], "r²SCAN+rVV10": [-1.89, 0.0, 12.9, 12.8, 12.8], "optB88-vdW": [-1.96, 0.0, 12.7, 12.7, 12.7], "RPBE": [-2.03, 0.06, 12.0, 12.1, 12.1], "bonds_at_the_saddle": "C–F 1.57 Å", "log10_prefactor": 12.6}, {"step": "hfac* → CF3C(O)CC(CF3)O* + H*", "rev-vdW-DF2": [0.68, 1.77, -3.5, -0.4, 1.7], "r²SCAN+rVV10": [0.75, 1.81, -3.9, -0.8, 1.4], "optB88-vdW": [0.67, 1.91, -4.9, -1.7, 0.6], "RPBE": [0.55, 1.67, -2.4, 0.5, 2.5], "bonds_at_the_saddle": "C–H 1.56 Å", "log10_prefactor": 15.1}], "CH3*": [{"step": "CH3* → CH2* + H*", "rev-vdW-DF2": [0.47, 1.75, -4.9, -2.0, 0.1], "r²SCAN+rVV10": [0.65, 1.89, -6.4, -3.1, -0.9], "optB88-vdW": [0.37, 1.79, -5.3, -2.3, -0.1], "RPBE": [0.61, 1.88, -6.2, -3.0, -0.8], "bonds_at_the_saddle": "C–H 1.62 Å", "log10_prefactor": 13.5}, {"step": "CH3* → CH3(g)", "rev-vdW-DF2": [2.46, 2.46, -9.4, -5.0, -2.0], "r²SCAN+rVV10": [2.31, 2.31, -7.8, -3.7, -0.9], "optB88-vdW": [2.5, 2.5, -9.7, -5.3, -2.2], "RPBE": [2.09, 2.09, -5.4, -1.8, 0.8], "log10_prefactor": 16.6}]}, "the_precursor_alone": {"about": "One dose and purge of the precursor on the clean face at 400 °C, in rev-vdW-DF2's simulation.", "gases_given_off_less_taken_up_per_nm2": {"Cu(hfac)(vtms)(g)": -1.0, "vtms(g)": 1.0}, "left_on_each_nm2": {"F*": 6.1, "O*": 1.0, "CCCHC(C)O*": 1.0, "Al*": 0.78, "Cu*": 0.3}, "one_of_its_routes": "4/5 CuAl(s) + Cu(hfac)(vtms)(g) → 1/5 Cu9Al4(s) + vtms(g) + CCCHC(C)O* + 6 F* + O*", "steps": [{"step": "Cu(hfac)(vtms)(g) → Cu(hfac)(vtms)*", "values": "as above"}, {"step": "Cu(hfac)(vtms)* → Cu(vtms)* + hfac*, with no saddle by assumption", "values": "as above"}, {"step": "hfac* → CF2C(O)CHC(CF3)O* + F*", "values": "as above"}, {"step": "CF2C(O)CHC(CF3)O* → CF3C(O)CHC(CF)O* + F*", "note": "Its lowest proposed path had no saddle. Any further barrier is the height of a pose on that path over the lowest one.", "rev-vdW-DF2": [-1.8, 0.08, 12.2, 12.3, 12.4], "r²SCAN+rVV10": [-1.74, 0.1, 12.0, 12.1, 12.2], "optB88-vdW": [-1.96, 0.04, 12.5, 12.6, 12.6], "RPBE": [-1.72, 0.14, 11.5, 11.7, 11.9], "log10_prefactor": 13.0}, {"step": "CF3C(O)CHC(CF)O* → CF2C(O)CHC(CF)O* + F*", "rev-vdW-DF2": [-1.53, 0.24, 10.1, 10.5, 10.8], "r²SCAN+rVV10": [-1.55, 0.23, 10.2, 10.6, 10.9], "optB88-vdW": [-1.69, 0.21, 10.4, 10.7, 11.0], "RPBE": [-1.03, 0.4, 8.4, 9.2, 9.7], "bonds_at_the_saddle": "C–F 1.58 Å", "log10_prefactor": 12.6}, {"step": "CF2C(O)CHC(CF)O* → CC(O)CHC(CF2)O* + F*", "rev-vdW-DF2": [-2.48, 0.4, 8.9, 9.6, 10.2], "r²SCAN+rVV10": [-2.61, 0.4, 8.9, 9.6, 10.2], "optB88-vdW": [-2.48, 0.42, 8.6, 9.4, 10.0], "RPBE": [-2.77, 0.37, 9.2, 9.9, 10.4], "bonds_at_the_saddle": "C–F 1.72 Å", "log10_prefactor": 13.1}, {"step": "Cu(vtms)* → Cu* + vtms*", "values": "as above"}, {"step": "CC(O)CHC(CF2)O* → CC(O)CHC(CF)O* + F*", "rev-vdW-DF2": [-1.58, 0.18, 11.2, 11.5, 11.7], "r²SCAN+rVV10": [-1.69, 0.16, 11.5, 11.7, 11.9], "optB88-vdW": [-1.72, 0.12, 11.9, 12.1, 12.2], "RPBE": [-1.39, 0.28, 10.2, 10.7, 11.0], "bonds_at_the_saddle": "C–F 1.82 Å", "log10_prefactor": 13.1}, {"step": "vtms* → vtms(g)", "values": "as above"}, {"step": "CC(O)CHC(CF)O* → CC(O)CHC(C)O* + F*", "rev-vdW-DF2": [-2.13, 0.15, 12.2, 12.4, 12.6], "r²SCAN+rVV10": [-2.06, 0.29, 10.7, 11.2, 11.5], "optB88-vdW": [-2.17, 0.09, 12.8, 12.9, 13.0], "RPBE": [-2.11, 0.1, 12.8, 12.9, 13.0], "bonds_at_the_saddle": "C–F 1.93 Å", "log10_prefactor": 13.7}, {"step": "CC(O)CHC(C)O* → CCCHC(C)O* + O*", "rev-vdW-DF2": [-0.87, 0.96, 3.5, 5.2, 6.5], "r²SCAN+rVV10": [-0.66, 1.09, 2.1, 4.1, 5.5], "optB88-vdW": [-1.11, 0.77, 5.5, 6.9, 7.9], "RPBE": [-0.94, 0.9, 4.1, 5.8, 6.9], "bonds_at_the_saddle": "C–O 1.90 Å", "log10_prefactor": 13.7}, {"step": "Cu* → Cu(s)", "values": "as above"}, {"step": "9/5 CuAl(s) → 1/5 Cu9Al4(s) + Al*", "times": "4/9", "reaction_energy_eV": {"rev-vdW-DF2": 0.4, "r²SCAN+rVV10": 0.63, "optB88-vdW": 0.31, "RPBE": 0.45}}, {"step": "9/4 Cu(s) + Al* → 1/4 Cu9Al4(s)", "times": "4/9", "reaction_energy_eV": {"rev-vdW-DF2": -0.84, "r²SCAN+rVV10": -1.13, "optB88-vdW": -0.69, "RPBE": -0.91}}]}, "by_thermodynamics": {"about": "Each reactant's most favourable overall reaction by itself or with the film, whatever its rate, among the calculated solids and this network's gases, by rev-vdW-DF2's free energy at 300 °C.", "Cu(hfac)(vtms)": {"reaction": "103/5 CuAl(s) + Cu(hfac)(vtms)(g) → 12/5 Cu9Al4(s) + 2/3 Al2O3(s) + 23/12 Al4C3(s) + 2 AlF3(s) + SiC(s) + 13/4 CH4(g)", "electronic energy, and free energy at 200, 300 and 400 °C with each gas at 1 bar, in eV": {"rev-vdW-DF2": [-25.85, -26.43, -26.47, -26.54], "r²SCAN+rVV10": [-28.18, -28.76, -28.81, -28.87], "optB88-vdW": [-27.76, -28.33, -28.38, -28.45], "RPBE": [-21.01, -21.59, -21.64, -21.7]}, "agreement": "The functionals agree on the sign at 300 °C, where they differ by up to 7.17 eV, or 27% of its mean size."}, "AlH(CH3)2": {"reaction": "AlH(CH3)2(g) → 1/4 Al4C3(s) + H2(g) + 5/4 CH4(g)", "electronic energy, and free energy at 200, 300 and 400 °C with each gas at 1 bar, in eV": {"rev-vdW-DF2": [-1.36, -1.75, -1.82, -1.89], "r²SCAN+rVV10": [-1.48, -1.88, -1.94, -2.01], "optB88-vdW": [-1.33, -1.72, -1.79, -1.85], "RPBE": [-0.99, -1.39, -1.45, -1.52]}, "agreement": "The functionals agree on the sign at 300 °C, where they differ by up to 0.49 eV, or 28% of its mean size."}}, "decomposition_in_the_gas": {"method": "Single points in Gaussian bases in our DFT code, on PBE0-D3(BJ) structures, for the single steps that a search with the learned potential OrbMol-v2 found likeliest. Saddles have transition-state theory's rates, and bonds that break without one a ceiling, from rejoining at every collision. The rates are for 10 Pa of the vapour in 100 Pa of N2, and are forward ones alone, so less is lost where the products rejoin. Surfaces, chains and routes of several steps aren't counted, and can be far faster. Against 5 measured rates of silanes' and aluminium alkyls' eliminations at high pressure, the rates were off by a mean factor of 18.1 in ωB97M-V, 19.8 in PBE0-D3(BJ) and 86.0 in r²SCAN-D4. As free-energy barriers, in ωB97M-V, 8 differences between them of over 0.2 eV (0.68 on average) were 29% off, and 100% had the right sign. So ωB97M-V missed our pass mark (tenfold, with differences under 50% off and 85% right in sign). No transition metal's rate was checked, nor the slowing at low pressure. These rates aren't in the simulation.", "Cu(hfac)(vtms)": {"fastest_at_400_°C": "Cu(hfac)(vtms) → Cu(hfac) + vtms", "log10 of a ceiling on the calculated channels' forward rate per second at 200, 300 and 400 °C": {"ωB97M-V": [1.1, 4.4, 6.4], "PBE0-D3(BJ)": [-0.4, 3.1, 5.6], "r²SCAN-D4": [-4.1, 0.1, 3.0], "ωB97M(2)": [-2.0, 1.8, 4.5], "CCSD(T)": [-1.2, 2.4, 5.0]}}, "AlH(CH3)2": {"fastest_at_400_°C": "AlH(CH3)2 → AlH(CH3) + CH3", "log10 of a ceiling on the calculated channels' forward rate per second at 200, 300 and 400 °C": {"ωB97M-V": [-20.9, -14.0, -9.5], "PBE0-D3(BJ)": [-19.9, -12.5, -7.8], "r²SCAN-D4": [-18.8, -11.5, -6.9], "ωB97M(2)": [-21.1, -13.9, -9.3], "CCSD(T)": [-20.2, -13.2, -8.7]}, "notes_on_the_results": {"doubts": ["The splitting of Al2H2(CH3)4 or Al3H3(CH3)6 isn't counted as decomposition. In ωB97M-V, under 0.1% of the formula units in 10 Pa are single AlH(CH3)2 at 100 °C, and 99.9% at 400 °C. The total lacks their reactions with each other, and the oligomers' own channels."]}}}}, "simulated_growth": {"about": "Simulated every 25 °C. Growth is the metal's atoms a nm² in the last cycle, and counts from 0.15. It's unlimited, as in chemical vapour deposition, if it's over 30 or if a dose of the precursor by itself still deposits over a quarter as much after 200 to 1,900 s of it, on the shared steps, which lack any traps or routes that this cycle's add. That deposit may then still be changing, by tenfold or more. What one reactant deposits otherwise is named at about that share, and etching is a net loss of the metal. Such rates assume an endless supply of gas. Self-limited growth needn't be saturated, since the cycle may clear the residues that stop a reactant by itself. A window is where growth is self-limited, the metal's share of the deposit is within 9 at.% of the film's, the precursor doesn't go on depositing with its residues, and no foreign solid is named. One is named only if it's favoured at the end of every dose (in unlimited growth, of the precursor's), among the elements and the incomplete set of compounds, nearly all binary, that were calculated. The face also has to hold over one atom a nm² of each of its foreign elements, even if only in whole ligands, so a solid may be favoured within a window too. Of several, the one that gains most for each of its atoms is named, though another may be more stable. Where the cycles swing, and no solid passes that test in all of them, one that passes it in over half of them is named. All four functionals put every checked deposition from a halide, a carbonyl or RuO4 too far uphill, by about half of its enthalpy's mean size, so a lack of growth, or etching, may be false even where they agree.", "doubt": "As the precursor lands, a ligand already lets go of much of its hold on the metal, so its binding includes that, and its first barriers aren't those of the whole molecule. Whether a search finds such a form is partly chance, and can make similar precursors' binding differ by over 2 eV. The precursor's carbon has no sink in the model's main runs, so any that stays shuts the face, and limits the growth by assumption. A lack of deposition by the precursor alone, or a window's upper end, is therefore no sign that it's stable. In the other limit, if its carbon can also become graphite with no barrier, which may be too easy, the precursor alone still stops up to 650 °C in rev-vdW-DF2. Other residues, or fragments that don't reach bare C, can still shut the face, so that is no sign of stability either. No calculated solid limits how fast AlH3 can leave, so that volatility is assumed. Near or below the simulated amounts of F* and O*, DFT's layers rebuild the face or react, so their saturation is unsure, and a real face may go on reacting.", "rev-vdW-DF2": {"outcomes": {"50 to 125 °C": "no growth of CuAl, with solid Al2O3 favoured; the co-reactant by itself, from the clean face, goes on depositing its own metal", "150 to 350 °C": "the cycles deposit an excess of the co-reactant's metal, with solid Al2O3 favoured; the co-reactant by itself, from the clean face, goes on depositing its own metal", "375 to 500 °C": "the cycles deposit an excess of the co-reactant's metal, off the film's composition, with solid Al2O3 favoured; the co-reactant by itself, from the clean face, goes on depositing its own metal", "525 to 650 °C": "the cycles deposit an excess of the co-reactant's metal, off the film's composition, with solid C favoured; the co-reactant by itself, from the clean face, goes on depositing its own metal"}, "°C": [100, 150, 200, 250, 300, 350, 400], "Cu in a cycle": [0, 0, 0, 0.019, 0.017, 0.12, 0.24], "Al in a cycle": [0.018, 74, 1800, 100000, 480000, 3100000, 4400000], "Cu from the precursor alone, with no sink for its carbon": [0, 0, 0, 0, 0, 0, 0], "Cu from the precursor alone, if its residues can form solids, and its carbon graphite, with no barrier": [0, 0, 0, 0, 0, 0, 0], "atoms from AlH(CH3)2 alone, in one dose after a long exposure of the clean face": [52, 1500, 19000, 160000, 840000, 3100000, 4400000], "still_changing_in_the_last_cycle": "100 to 125, 200 and 275 to 300 °C", "C left in broken ligands by its first dose": [6.2, 5.8, 5.7, 5.6, 5.4, 5.2, 5.1], "at_125_°C_where_the_cycles_give_no_growth": {"left_on_each_nm2": {"Al*": 8.4, "F*": 7.1, "AlH(CH3)*": 5.8, "Al(CH3)*": 2.3}}}, "r²SCAN+rVV10": {"outcomes": {"50 to 75 °C": "no growth of CuAl, with solid Al2O3 favoured", "100 to 125 °C": "no growth of CuAl, with solid Al2O3 favoured; the co-reactant by itself, from the clean face, goes on depositing its own metal", "150 to 350 °C": "the cycles deposit an excess of the co-reactant's metal, with solid Al2O3 favoured; the co-reactant by itself, from the clean face, goes on depositing its own metal", "375 to 450 °C": "the cycles deposit an excess of the co-reactant's metal, off the film's composition, with solid Al2O3 favoured; the co-reactant by itself, from the clean face, goes on depositing its own metal", "475 to 575 °C": "the cycles deposit an excess of the co-reactant's metal, off the film's composition, with solid Al4C3 favoured; the co-reactant by itself, from the clean face, goes on depositing its own metal", "600 to 650 °C": "the cycles deposit an excess of the co-reactant's metal, off the film's composition, with solid C favoured; the co-reactant by itself, from the clean face, goes on depositing its own metal"}, "°C": [100, 150, 200, 250, 300, 350, 400], "Cu in a cycle": [0, 0, 0, 0.0085, 0, 0.06, 0.35], "Al in a cycle": [0.11, 3.7, 110, 2500, 24000, 140000, 920000], "Cu from the precursor alone, with no sink for its carbon": [0, 0, 0, 0, 0, 0, 0], "Cu from the precursor alone, if its residues can form solids, and its carbon graphite, with no barrier": [0, 0, 0, 0, 0, 0, 0], "atoms from AlH(CH3)2 alone, in one dose after a long exposure of the clean face": [0.27, 11, 300, 4600, 37000, 210000, 940000], "still_changing_in_the_last_cycle": "100, 200 and 275 °C", "C left in broken ligands by its first dose": [6.0, 5.7, 5.7, 5.7, 5.6, 5.5, 5.3], "at_125_°C_where_the_cycles_give_no_growth": {"left_on_each_nm2": {"Al*": 8.1, "AlH2(CH3)*": 7.8, "F*": 7.0, "O*": 0.73}, "most_limiting_step": "The face is still slowly filling with C, F and O, of which the doses remove less than they bring."}}, "optB88-vdW": {"outcomes": {"50 to 125 °C": "no growth of CuAl, with solid Al2O3 favoured; the co-reactant by itself, from the clean face, goes on depositing its own metal", "150 to 300 °C": "the cycles deposit an excess of the co-reactant's metal, with solid Al2O3 favoured; the co-reactant by itself, from the clean face, goes on depositing its own metal", "325 to 550 °C": "the cycles deposit an excess of the co-reactant's metal, off the film's composition, with solid Al2O3 favoured; the co-reactant by itself, from the clean face, goes on depositing its own metal", "575 to 650 °C": "the cycles deposit an excess of the co-reactant's metal, off the film's composition, with solid C favoured; the co-reactant by itself, from the clean face, goes on depositing its own metal"}, "°C": [100, 150, 200, 250, 300, 350, 400], "Cu in a cycle": [0, 0, 0, 0.019, 0.15, 0.16, 0.16], "Al in a cycle": [0, 9.1, 240, 5300, 66000, 660000, 2100000], "Cu from the precursor alone, with no sink for its carbon": [0, 0, 0, 0, 0, 0, 0], "Cu from the precursor alone, if its residues can form solids, and its carbon graphite, with no barrier": [0, 0, 0, 0, 0, 0, 0.014], "atoms from AlH(CH3)2 alone, in one dose after a long exposure of the clean face": [9.0, 270, 4100, 38000, 220000, 790000, 2200000], "still_changing_in_the_last_cycle": "225 and 325 to 400 °C", "where_the_layer_swings_from_cycle_to_cycle_so_that_the_last_ones'_mean_is_given": "475 °C", "C left in broken ligands by its first dose": [6.3, 5.8, 5.5, 5.2, 5.1, 5.1, 5.0], "at_125_°C_where_the_cycles_give_no_growth": {"left_on_each_nm2": {"F*": 7.1, "Al(CH3)*": 5.2, "AlH(CH3)*": 2.9, "O*": 1.1}}}, "RPBE": {"outcomes": {"50 °C": "no growth of CuAl, with solid Al2O3 favoured; the co-reactant by itself, from the clean face, goes on depositing its own metal", "75 to 375 °C": "the cycles deposit an excess of the co-reactant's metal, with solid Al2O3 favoured; the co-reactant by itself, from the clean face, goes on depositing its own metal", "400 to 525 °C": "the cycles deposit an excess of the co-reactant's metal, off the film's composition, with solid Al2O3 favoured; the co-reactant by itself, from the clean face, goes on depositing its own metal", "550 to 650 °C": "the cycles deposit an excess of the co-reactant's metal, off the film's composition, with solid C favoured; the co-reactant by itself, from the clean face, goes on depositing its own metal"}, "°C": [100, 150, 200, 250, 300, 350, 400], "Cu in a cycle": [0, 0, 0, 0, 0.018, 0.073, 0.17], "Al in a cycle": [14, 230, 2400, 16000, 87000, 200000, 200000], "Cu from the precursor alone, with no sink for its carbon": [0, 0, 0, 0, 0, 0, 0], "Cu from the precursor alone, if its residues can form solids, and its carbon graphite, with no barrier": [0, 0, 0, 0, 0, 0, 0], "atoms from AlH(CH3)2 alone, in one dose after a long exposure of the clean face": [44, 880, 7200, 33000, 130000, 210000, 210000], "still_changing_in_the_last_cycle": "50 °C", "C left in broken ligands by its first dose": [3.8, 3.7, 3.7, 3.6, 3.6, 3.5, 3.4], "at_50_°C_where_the_cycles_give_no_growth": {"left_on_each_nm2": {"F*": 5.6, "AlH(CH3)*": 4.5, "Al*": 2.1, "AlH2(CH3)*": 1.1}, "most_limiting_step": "The face is still slowly filling with C, of which the doses remove less than they bring."}}, "rev-vdW-DF2, if every adsorbate crowds every other": {"50 to 100 °C": "no growth of CuAl, with solid Al2O3 favoured", "125 to 275 °C": "no growth of CuAl, with solid Al2O3 favoured; the co-reactant by itself, from the clean face, goes on depositing its own metal", "300 to 400 °C": "the cycles deposit an excess of the co-reactant's metal, with solid Al2O3 favoured; the co-reactant by itself, from the clean face, goes on depositing its own metal", "425 to 450 °C": "the cycles deposit an excess of the co-reactant's metal, off the film's composition, with solid Al2O3 favoured; the co-reactant by itself, from the clean face, goes on depositing its own metal", "475 to 550 °C": "the cycles deposit an excess of the co-reactant's metal, off the film's composition, with solid Al4C3 favoured; the co-reactant by itself, from the clean face, goes on depositing its own metal", "575 to 650 °C": "the cycles deposit an excess of the co-reactant's metal, off the film's composition, with solid C favoured; the co-reactant by itself, from the clean face, goes on depositing its own metal"}}, "one_simulated_cycle": {"about": "Cycle 45 of rev-vdW-DF2's simulation at 375 °C, on each nm². Only the largest amounts are given.", "doses": [{"dose": "Cu(hfac)(vtms)", "gases_given_off_less_taken_up": {"Cu(hfac)(vtms)(g)": -0.22, "vtms(g)": 0.22, "CO(g)": 0.015, "H2(g)": 0.011}, "left_after_its_purge": {"Al*": 8.4, "O*": 6.9, "F*": 1.1, "CHCC*": 0.12, "CCCCC*": 0.078, "CCCHC(C)O*": 0.071}, "change_in_solids": {"Al(s)": -0.42, "CuAl2(s)": 0.16, "Cu2Al3(s)": 0.026}}, {"dose": "AlH(CH3)2", "gases_given_off_less_taken_up": {"AlH(CH3)2(g)": -13000000, "Al(CH3)3(g)": 9000000, "H2(g)": 6700000, "[AlH(CH3)2]2(g)": -310000, "AlH2(CH3)(g)": 1400, "CH4(g)": 88, "[AlH(CH3)2]3(g)": -72}, "left_after_its_purge": {"Al*": 8.4, "O*": 6.6, "C*": 0.092}, "change_in_solids": {"Al(s)": 4500000}}]}, "simulated_window_up_to_400_°C": {"rev-vdW-DF2": "none", "r²SCAN+rVV10": "none", "optB88-vdW": "none", "RPBE": "none", "agreement": "No functional has one.", "rev-vdW-DF2, if every adsorbate crowds every other": "none", "rev-vdW-DF2, if the steps whose tops weren't found have no barrier": "none"}}